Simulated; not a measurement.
{"formula": "Y2Zn3Si", "space_group": "Pmm2", "property": "Bader charges", "method": {"name": "r²SCAN, with Bader's analysis of the density", "program": "our DFT code", "known_error": "In our tests on over 100 crystals, our DFT code's and VASP's mean charges of an element differed by 0.01 e in the median, and by about 0.3 e at most, in perchlorates, where our DFT code's match a calculation with all the electrons."}, "notes": ["A Bader charge is not an oxidation state: in a salt it's usually smaller, and in an alloy it also counts how the atoms share the space.", "Our own script averages the atoms' charges, and gives any maximum of the density on a bond between two like atoms of a non-metal or metalloid to those atoms.", "Electrons between the atoms, as in an electride, count as an atom's unless the density has a maximum there."], "values": {"mean_charges_e": {"Y": 1.68, "Zn": -0.71, "Si": -1.22}, "mean_basin_volumes_Å3": {"Y": 16.4, "Zn": 20.9, "Si": 24.2}}, "structure": {"cell": {"a": 3.92, "b": 4.158, "c": 7.355}, "sites": [["Y", "1a", 0, 0, 0], ["Y", "1b", 0, 0.5, 0.4756], ["Zn", "1c", 0.5, 0, 0.3214], ["Zn", "1c", 0.5, 0, 0.6544], ["Zn", "1d", 0.5, 0.5, 0.8224], ["Si", "1d", 0.5, 0.5, 0.151]], "relaxed_in": "r²SCAN", "starting_structure": "a calculated one from the Alexandria database"}, "ground_state": {"method": "r²SCAN", "program": "our DFT code", "energy_above_hull_meV_per_atom": 28, "magnetic_order": "none"}, "run_times": {"this_property": ["Our DFT code, r²SCAN single point with Bader charges (6 atoms, 720 k-points): 39 s on 4 vCPUs (Intel Xeon)."]}}